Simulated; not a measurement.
{"formula": "BaSr2Re2O9", "space_group": "R-3m", "property": "electric field gradients and quadrupole couplings", "method": {"name": "r²SCAN", "program": "dft", "known_error": "These runs use the DFT code's usual PAW data, as the ground state did."}, "notes": ["The gradients are for atoms at rest. Vzz is the tensor's principal value of largest size. A coupling is the size of eQVzz/h, for the isotope's tabulated quadrupole moment Q (Stone, IAEA, INDC(NDS)-0833, 2021). A site's number counts its element's sites in the structure's order.", "Spin–orbit coupling is left out, which can move the gradients at and beside Re. In our tests it moved some heavy elements' by next to nothing, and Bi's in Bi₂Se₃ by over half.", "The remaining notes are on the crystal's structure and ground state.", "Without a U, r²SCAN can turn an insulating oxide or halide with moments into a metal.", "r²SCAN can give a metal moments that are too large, or that the real one lacks, and can choose the wrong order."], "caution": "Some of these results are doubtful; see the notes after them.", "values": {"sites": {"Ba": {"Vzz_1e21_V_per_m2": -4.13, "asymmetry": 0.21, "isotope": "137Ba", "quadrupole_coupling_size_MHz": 23.6, "highest_NQR_line_MHz": 11.9}, "Sr": {"Vzz_1e21_V_per_m2": -0.59, "asymmetry": 0.14, "isotope": "87Sr", "quadrupole_coupling_size_MHz": 4.36, "highest_NQR_line_MHz": 0.726}, "Re": {"Vzz_1e21_V_per_m2": -2.18, "asymmetry": 0.45, "Vzz_axis": "towards a neighbouring O", "isotope": "187Re", "quadrupole_coupling_size_MHz": 102, "highest_NQR_line_MHz": 29.7}, "O1": {"Vzz_1e21_V_per_m2": 5.7, "asymmetry": 0.11, "isotope": "17O", "quadrupole_coupling_size_MHz": 3.53, "highest_NQR_line_MHz": 1.06}, "O2": {"Vzz_1e21_V_per_m2": 2.63, "asymmetry": 0.66, "isotope": "17O", "quadrupole_coupling_size_MHz": 1.63, "highest_NQR_line_MHz": 0.456}}}, "structure": {"cell": {"a": 5.602, "c": 20.121}, "sites": [["Ba", "3a", 0, 0, 0], ["Sr", "6c", 0, 0, 0.2083], ["Re", "6c", 0, 0, 0.3942], ["O", "9e", 0.5, 0, 0], ["O", "18h", 0.1609, 0.8391, 0.5585]], "relaxed_in": "r²SCAN", "starting_structure": "a calculated one, made by putting other elements into a structure from the Materials Project or the Crystallography Open Database and relaxing it with the learned potential PET-OMat"}, "ground_state": {"method": "r²SCAN", "program": "dft", "energy_above_hull_meV_per_atom": 34, "magnetic_order": "antiferromagnetic", "kind_of_order_is_decided_in_this_method": false}, "notes_on_the_results": {"notes": ["At Re, a coarser mesh of k-points changes the gradient by 17%.", "By Löwdin's projections in the DFT code, Re's d orbitals hold 4.71 electrons, and dxy + dx²−y² − (dxz + dyz)/2 − dz² is −0.06, with z along the axis of Vzz. These counts move charge from anions to cations, so they compare only between sites with like neighbours, and to about 0.03 electron. A positive imbalance makes Vzz more positive, but uneven p orbitals, which aren't counted, often outweigh it.", "At Ba, Sr, O1 and O2, a coarser mesh of k-points may change the gradient by up to a quarter, or by 0.04 × 10²¹ V/m² where it is small.", "The gradients are those of the magnetic state, whose order, uneven filling of the orbitals or slight distortion can give a site a gradient or an asymmetry that the structure's symmetry forbids. Where it makes a site's atoms differ, the largest is given. Vzz runs from +5.45 to +5.70 at O1 and from +2.19 to +2.63 at O2. An NQR line leaves out the hyperfine field of that order, which would split it.", "The remaining notes are on the crystal's structure and ground state.", "The magnetic order is undecided, since the lowest states are too close to rank with confidence.", "In its magnetic order, a distortion strains the crystal by up to 0.3% and shifts atoms by up to 0.02 Å, which is averaged out in the structure that is given.", "The ground state's Fermi level lies about 0.7 eV above a gap of about 2.0 eV, with 4 electrons between them for every 28 atoms.", "We don't give the band gap with spin–orbit coupling, which is in doubt."]}, "run_times": {"this_property": ["r²SCAN single point with electric field gradients (28 atoms, 288 k-points, spin-polarised): 2.6 min on 16 vCPUs (Intel Xeon).", "r²SCAN single point with electric field gradients on a coarser k-mesh as a check (28 atoms, 162 k-points, spin-polarised): 41 s on 16 vCPUs (Intel Xeon).", "r²SCAN single point (28 atoms, 392 k-points, spin-polarised): 5.5 min on 16 vCPUs (Intel Xeon).", "Together these used 2.4 vCPU-hours."]}}